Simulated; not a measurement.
{"formula": "InAlN2", "space_group": "Pmc2_1", "property": "Seebeck coefficient against doping and temperature", "of": {"carriers": "electrons"}, "method": {"name": "Boltzmann equation at a constant relaxation time, on r²SCAN's bands with spin–orbit coupling", "program": "The DFT code and BoltzTraP2 26.3.1"}, "notes": ["BoltzTraP2 interpolated the bands from 211 k-points that symmetry leaves distinct, and misses further points near the edges by about 1 meV.", "Each mass is that of one parabolic band with as many electrons and the same conductivity or Seebeck coefficient.", "The values without an axis are for grains of all orientations side by side.", "While one sign of carrier conducts, the coefficient depends on how the relaxation time changes with energy, and not on its length. The second set of values has scattering in proportion to the density of states, which in doped crystals missed measurements by more, nearly always falling short, and sometimes had the wrong sign.", "The highest power factor is sought among the dopings of 10¹⁷ to 10²¹ per cm³ that give the coefficient the carriers' own sign, and leave the Fermi level within 0.5 eV of the gap.", "Doping only moves the Fermi level in the static crystal's bands, which is crude at 10²¹ per cm³. Phonon drag and polarons are left out, and whether the crystal can be so doped or so heated isn't calculated.", "The remaining notes are on the crystal's structure and ground state.", "The gap in r²SCAN is typically 20 to 30% too narrow, by our tests."], "caution": "Some of these results are doubtful; see the notes after them.", "structure": {"cell": {"a": 3.294, "b": 5.771, "c": 5.372}, "sites": [["In", "2a", 0, 0.176, 0], ["Al", "2b", 0.5, 0.3394, 0.4984], ["N", "2a", 0, 0.1893, 0.5937], ["N", "2b", 0.5, 0.3659, 0.1484]], "relaxed_in": "r²SCAN", "starting_structure": "an ordered model of a disordered alloy, made by putting other elements into a structure from the Materials Project or the Crystallography Open Database and relaxing it with the learned potential PET-OMat"}, "values": {"net_doping_per_cm3": [1e+18, 1e+19, 1e+20, 1e+21], "seebeck_coefficient_microvolt_per_K": {"300 K": [-290, -119, -32, null], "600 K": [-381, -194, -63, null], "900 K": [-437, -245, -92, null]}, "seebeck_coefficient_with_scattering_by_density_of_states_microvolt_per_K": {"300 K": [-240, -81, -13, null], "600 K": [-328, -145, -29, null], "900 K": [-380, -190, -47, null]}, "seebeck_coefficient_by_axis_microvolt_per_K": {"a": {"300 K": [-290, -118, -31, null], "600 K": [-380, -193, -62, null], "900 K": [-436, -244, -91, null]}, "b": {"300 K": [-291, -120, -32, null], "600 K": [-382, -195, -64, null], "900 K": [-439, -247, -94, null]}, "c": {"300 K": [-290, -119, -32, null], "600 K": [-381, -194, -63, null], "900 K": [-437, -245, -92, null]}}, "conductivity_over_relaxation_time_1e18_per_ohm_m_s": {"300 K": [0.13, 1.3, 10, null], "600 K": [0.12, 1.2, 10, null], "900 K": [0.12, 1.1, 9.8, null]}, "conductivity_over_relaxation_time_by_axis_1e18_per_ohm_m_s": {"a": {"300 K": [0.14, 1.3, 10, null], "600 K": [0.13, 1.2, 10, null], "900 K": [0.12, 1.2, 9.9, null]}, "b": {"300 K": [0.13, 1.2, 10, null], "600 K": [0.12, 1.2, 9.9, null], "900 K": [0.11, 1.1, 9.7, null]}, "c": {"300 K": [0.14, 1.3, 10, null], "600 K": [0.13, 1.2, 10, null], "900 K": [0.12, 1.2, 10, null]}}, "fermi_level_above_the_conduction_band_bottom_eV": {"300 K": [-0.02, 0.07, 0.33, null], "600 K": [-0.1, 0.04, 0.32, null], "900 K": [-0.2, 0.0, 0.31, null]}, "conductivity_mass_in_electron_masses": {"300 K": [0.21, 0.22, 0.27, null], "600 K": [0.23, 0.23, 0.28, null], "900 K": [0.24, 0.25, 0.29, null]}, "seebeck_mass_in_electron_masses": {"300 K": [0.2, 0.21, 0.23, null], "600 K": [0.21, 0.21, 0.23, null], "900 K": [0.21, 0.22, 0.23, null]}, "highest_power_factor_over_relaxation_time_1e10_W_per_m_K2_s": {"300 K": 1.8, "600 K": 5.0, "900 K": 8.9}, "doping_at_that_power_factor_per_cm3": {"300 K": 8e+18, "600 K": 2e+19, "900 K": 4e+19}, "seebeck_coefficient_at_that_power_factor_microvolt_per_K": {"300 K": -136, "600 K": -135, "900 K": -137}, "gap_of_these_bands_eV": 1.78}, "ground_state": {"method": "r²SCAN", "program": "dft", "energy_above_hull_meV_per_atom": 39, "magnetic_order": "none"}, "notes_on_the_results": {"notes": ["The bands have a gap of 1.78 eV, against a gap of 1.78 eV without spin–orbit coupling.", "Within 0.3 eV of their bottom, the conduction bands have minima at Γ (one valley).", "A null Seebeck coefficient at one doping is where the Fermi level would lie over 0.5 eV beyond the gap, which wasn't calculated.", "The remaining notes are on the crystal's structure and ground state.", "Another structure of this formula, one from the Materials Project in space group Pna2_1, lies 26 meV per atom below the crystal."], "on_the_method": {"known_error": "In our only tests with gaps over 1 eV in r²SCAN, on three oxides and TiCoSb, whose gaps reach 2.2 eV, it fell short of all 14 measured coefficients, typically by a third."}}, "run_times": {"this_property": ["r²SCAN+SOC single point with band energies, 3 runs (8 atoms, 90 k-points): from 5 s (bands at 59 k-points) to 10 s (bands at 95 k-points) on 16 vCPUs (AMD EPYC), summing to 24 s.", "BoltzTraP2, band interpolation and Boltzmann transport (8 atoms, 12 bands, 211 irreducible k-points): 7 s on 4 vCPUs (Intel Xeon).", "BoltzTraP2, band interpolation and search for valleys (8 atoms, 12 bands, 211 irreducible k-points): 4 s on 4 vCPUs (Intel Xeon).", "Together these used 7.1 vCPU-minutes."]}}